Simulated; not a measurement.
{"formula": "RbBiGeS4", "space_group": "P2_1/c", "property": "an insulator's optical gap, which is its quasiparticle gap less the exciton's binding", "method": {"name": "G₀W₀ with the Bethe–Salpeter equation, starting from the crystal as relaxed in r²SCAN+rVV10", "program": "dft", "as_run": ["Optical gap by G₀W₀ and the Bethe–Salpeter equation, in the DFT code, from r²SCAN's states on its structure from r²SCAN+rVV10. Spin–orbit coupling, phonons and the ions' screening are left out."], "by_quantity": ["optical gap: G₀W₀ and the Bethe–Salpeter equation, for the lowest exciton, which may be dark or indirect; estimated for the indirect exciton, with the direct one at 2.81 eV"], "in_general": "The lowest singlet exciton's binding energy is taken off G₀W₀'s gap from r²SCAN, which copper can make 1 eV too low. Spin–orbit coupling, phonons and the ions' screening are left out. The result missed 45 measured optical gaps above 3 eV by 0.4 eV on average, against HSE06's 0.8. It was 0.3 eV too high in d⁰ and f⁰ oxides under 5 eV, probably partly because our basis is incomplete, and averaged 0.3 too low above 5 eV. The DFT code calculates the quasiparticle levels and solves the equation. Our own scripts extrapolate both in k-points and basis, subtract the binding from the gap, and use the Wannier–Mott formula for an exciton that is too wide.", "caveats": ["No parameter was fitted to measurement, but r²SCAN is G₀W₀'s usual start here because it came nearest to measured gaps in tests, which may have included this crystal."]}, "notes": ["Optical gap by G₀W₀ and the Bethe–Salpeter equation, in the DFT code, from r²SCAN's states on its structure from r²SCAN+rVV10. Spin–orbit coupling, phonons and the ions' screening are left out."], "structure": {"cell": {"a": 6.57, "b": 6.784, "c": 17.804, "beta": 108.32}, "sites": [["Rb", "4e", 0.225, 0.2505, 0.466], ["Bi", "4e", 0.2626, 0.2052, 0.2205], ["Ge", "4e", 0.2936, 0.7306, 0.8413], ["S", "4e", 0.0859, 0.7527, 0.4167], ["S", "4e", 0.0858, 0.6734, 0.7174], ["S", "4e", 0.4735, 0.5124, 0.1355], ["S", "4e", 0.5025, 0.0037, 0.1445]], "relaxed_in": "r²SCAN+rVV10", "starting_structure": "a measured one from the Crystallography Open Database"}, "values": {"optical_gap_by_G₀W₀_and_the_Bethe–Salpeter_equation_in_eV": "2.7 (estimated for the indirect exciton, with the direct one at 2.81 eV)", "energy_of_the_lowest_direct_exciton_by_G₀W₀_and_the_Bethe–Salpeter_equation_in_eV": 2.81, "excess_of_the_least_direct_gap_over_the_band_gap_by_G₀W₀_before_the_exciton_in_eV": 0.11, "binding_energy_of_the_exciton_that_the_optical_gap_counts_in_eV": 0.26, "band_gap_by_G₀W₀_before_the_exciton_in_eV": 2.96, "is_found_to_have_a_dark_or_weak_lowest_exciton_with_no_bright_line_within_0.4_eV_(counted_as_no_if_its_brightness_isn't_calculated)": false}, "notes_on_the_results": {"notes": ["Band gap by G₀W₀: 2.96 eV, indirect, from a point near k = (0.21, 0.17, −0.46) to the zone-boundary point k = (0.5, 0, 0). The least direct gap is 3.07 eV, at the zone-boundary point k = (0.5, 0, 0). Here k is in the reciprocal axes of the conventional cell.", "On r²SCAN's bands, all moved by one shift, the equation binds the lowest singlet exciton by 0.28 eV below the least direct gap, with an electronic permittivity of 5.15 in the random-phase approximation, after numerical corrections to the 0.30 and 0.28 eV that meshes of 36 and 60 k-points give. On G₀W₀'s own levels, by a run on a coarse mesh, that becomes 0.26 eV.", "The lowest singlet is weak, with an oscillator strength of about 0.08 per nm³, under the 0.1 that counts as bright. It sets the optical gap all the same, since it can still absorb a little, by itself or with a phonon. No bright line lies below the direct gap.", "Optical gap: 2.70 eV, with a numerical error of about 0.06 eV. That is an estimate of the indirect exciton's energy. Only the direct exciton is calculated, which lies at 2.81 eV, and the indirect one is taken to be bound as strongly. Light makes an indirect exciton only with a phonon, so absorption begins weakly.", "Spin–orbit coupling narrows r²SCAN's gap by 0.38 eV, which isn't included."], "on_the_method": {"caveats": ["Optical gap: 2.70 eV, with a numerical error of about 0.06 eV. That is an estimate of the indirect exciton's energy."], "uncertainty_of_the_calculation": {"optical gap": "0.06 eV"}}}, "run_times": {"this_calculation": ["G₀W₀@r²SCAN quasiparticle energies with their ground state, 2 runs (28 atoms): 32 s (4 k-points, 1,835 bands, 100 eV screening cutoff) and 69 s (2 k-points, 1,981 bands, 105 eV screening cutoff) on 16 vCPUs.", "G₀W₀@r²SCAN quasiparticle energies with their ground state, 3 runs (28 atoms): from 36 s (9 k-points, 1,835 bands, 100 eV screening cutoff) to 8.6 min (2 k-points, 7,312 bands, 260 eV screening cutoff) on 60 vCPUs (AMD EPYC), summing to 10 min.", "G₀W₀@r²SCAN quasiparticle energies with their ground state (28 atoms, 2 k-points, 1,835 bands, 100 eV screening cutoff): 55 s on 4 vCPUs (AMD EPYC).", "r²SCAN+rVV10 single point with band energies (28 atoms, 12 k-points, bands at 4 k-points): 6 s on 16 vCPUs (AMD EPYC).", "r²SCAN single point (28 atoms, 12 k-points): 12 s on 4 vCPUs (AMD EPYC).", "r²SCAN single point (28 atoms, 60 k-points): 11 s on 16 vCPUs (AMD EPYC).", "r²SCAN single point with band energies, 6 runs (28 atoms): from 12 s (12 k-points, bands at 15 k-points) to 45 s (60 k-points, bands at 53 k-points) on 16 vCPUs, summing to 2.6 min.", "r²SCAN single point with band energies (28 atoms, 12 k-points, bands at 2 k-points): 13 s on 4 vCPUs (AMD EPYC).", "r²SCAN DFPT permittivity and Born charges with their ground state (28 atoms, 32 k-points, 256-point k-mesh for the field's response in a reduced basis): 23 min on 16 vCPUs (Intel Xeon).", "BSE@r²SCAN singlet and triplet excitons with their ground state and RPA screening, 6 runs (28 atoms, 23 valence and 9 conduction bands, 605 empty bands in the screening, 50 eV screening cutoff): from 2.6 min (8 k-points) to 25 min (36 k-points) on 16 vCPUs, summing to 41 min.", "BSE@r²SCAN singlet and triplet excitons with their ground state and RPA screening (28 atoms, 60 k-points, 23 valence and 9 conduction bands, 605 empty bands in the screening, 50 eV screening cutoff): 32 min on 60 vCPUs (AMD EPYC).", "BSE@r²SCAN singlet and triplet excitons with their ground state and RPA screening (28 atoms, 8 k-points, 62 valence and 47 conduction bands, 1,974 empty bands in the screening, 110 eV screening cutoff): 6.9 min on 32 vCPUs (AMD EPYC).", "BSE@G₀W₀@r²SCAN singlet exciton with its quasiparticle energies and ground state (28 atoms, 36 k-points, 23 valence and 9 conduction bands, 1,711 empty bands in the screening, 100 eV screening cutoff): 2.0 h on 32 vCPUs (AMD EPYC).", "r²SCAN+SOC single point with band energies (28 atoms, 12 k-points, with a search for the band edges over many further k-points): 37 s on 16 vCPUs (AMD EPYC).", "Together these used 130 vCPU-hours."]}}